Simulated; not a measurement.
{"series": "dissociative adsorption, as the face changes (reaction: Zn(C₂H₅)₂(g) → ZnC₂H₅* + C₂H₅*; crystal: AlAs; cover of the other sites: none)", "what_changes": "the face", "about": "These values are gathered from the members' own records, and the series may have further members that aren't given here. A pair of members is compared in the methods that have both. The methods disagree on it if two put it in opposite orders, each by more than any stated margin, and it's otherwise too close to tell if one is within that margin. Signs are counted likewise. A percentage is null where the mean size is within the margin. Agreement between methods doesn't show that they're right.", "quantities": [{"quantity": "the adsorption energy, in eV", "methods_and_checks": ["Plane-wave PAW DFT on slabs in VASP 6.6.1, with no zero-point terms. A learned potential proposed the structures, r²SCAN+rVV10 converged them, and any other method is a single point on those. This sort of step missed our check against measurements. Against 3 measured activation energies of hydrides' and HCl's sticking on Si(001) and Ge(001), with zero-point terms added and the lowest of our mechanisms for each, r²SCAN+rVV10 was off by 0.33 eV on average (98% of their mean size), and too low in each. On the same structures the error was 0.26 eV (77%) in HSE06-D3(BJ), 0.21 eV (62%) in rev-vdW-DF2, 0.19 eV (57%) in RPBE. An apparent activation energy of sticking is only a rough measure of the saddle's energy from the gas. These checks, and any counts of repeated searches, are from calculations in our DFT code, another code. On our DFT code's structures for 81 cases, VASP's barriers and energies differed from that code's by a mean 0.016 eV in r²SCAN+rVV10 (1.4% of their mean size), by 0.009 eV or less in HSE06-D3(BJ) and RPBE (under 1%), and by 0.031 eV in rev-vdW-DF2 (3%). In the 38 quickest of 64 cases that were repeated whole, r²SCAN+rVV10's values differed by a median 0.013 eV (1%). But three of those searches ended with another path or site, and had values up to fourfold, or 1.5 eV, apart. RPBE has no dispersion term, so can put a state that dispersion binds, as it does a large adsorbed molecule, far too high. The methods' agreement is therefore also counted without it."], "members": [{"member": "(001)-c(4×4)β, at the two atoms of one dimer (bare As and bare As)", "note": "Its own record lists a doubt.", "r²SCAN+rVV10": -0.61, "HSE06-D3(BJ)": -0.74, "rev-vdW-DF2": -0.5, "RPBE": 0.41}, {"member": "(110), at two bonded surface atoms (bare Al and bare As)", "note": "In its lowest product a fragment is also bonded to a further atom of the surface, and other members may have missed such a form.", "r²SCAN+rVV10": -1.4, "HSE06-D3(BJ)": -1.55, "rev-vdW-DF2": -1.01, "RPBE": 0.28}], "agreement": {"margin": 0.03, "all methods but RPBE": {"on_each_member's_sign": {"agree": 2, "disagree": 0}, "on_each_pair's_order": {"agree": 1, "disagree": 0}}, "all methods": {"on_each_member's_sign": {"agree": 0, "disagree": 2}, "on_each_pair's_order": {"agree": 1, "disagree": 0}}, "HSE06-D3(BJ) against r²SCAN+rVV10": {"on_each_member's_sign": {"agree": 2, "disagree": 0}, "on_each_pair's_order": {"agree": 1, "disagree": 0}, "mean_difference": -0.14, "mean_absolute_difference_as_percent_of_the_mean_size": 13.9, "mean_absolute_difference_in_changes_between_members_as_percent_of_their_mean_size": 2.5}, "rev-vdW-DF2 against r²SCAN+rVV10": {"on_each_member's_sign": {"agree": 2, "disagree": 0}, "on_each_pair's_order": {"agree": 1, "disagree": 0}, "mean_difference": 0.25, "mean_absolute_difference_as_percent_of_the_mean_size": 24.9, "mean_absolute_difference_in_changes_between_members_as_percent_of_their_mean_size": 35.4}, "RPBE against r²SCAN+rVV10": {"on_each_member's_sign": {"agree": 0, "disagree": 2}, "on_each_pair's_order": {"agree": 1, "disagree": 0}, "mean_difference": 1.35, "mean_absolute_difference_as_percent_of_the_mean_size": 134.3, "mean_absolute_difference_in_changes_between_members_as_percent_of_their_mean_size": 83.5}}}, {"quantity": "the reaction energy, in eV", "methods_and_checks": ["Plane-wave PAW DFT on slabs in VASP 6.6.1, with no zero-point terms. A learned potential proposed the structures, r²SCAN+rVV10 converged them, and any other method is a single point on those. This sort of step missed our check against measurements. Against 3 measured activation energies of hydrides' and HCl's sticking on Si(001) and Ge(001), with zero-point terms added and the lowest of our mechanisms for each, r²SCAN+rVV10 was off by 0.33 eV on average (98% of their mean size), and too low in each. On the same structures the error was 0.26 eV (77%) in HSE06-D3(BJ), 0.21 eV (62%) in rev-vdW-DF2, 0.19 eV (57%) in RPBE. An apparent activation energy of sticking is only a rough measure of the saddle's energy from the gas. These checks, and any counts of repeated searches, are from calculations in our DFT code, another code. On our DFT code's structures for 81 cases, VASP's barriers and energies differed from that code's by a mean 0.016 eV in r²SCAN+rVV10 (1.4% of their mean size), by 0.009 eV or less in HSE06-D3(BJ) and RPBE (under 1%), and by 0.031 eV in rev-vdW-DF2 (3%). In the 38 quickest of 64 cases that were repeated whole, r²SCAN+rVV10's values differed by a median 0.013 eV (1%). But three of those searches ended with another path or site, and had values up to fourfold, or 1.5 eV, apart. RPBE has no dispersion term, so can put a state that dispersion binds, as it does a large adsorbed molecule, far too high. The methods' agreement is therefore also counted without it."], "members": [{"member": "(001)-c(4×4)β, at the two atoms of one dimer (bare As and bare As)", "note": "Its own record lists a doubt.", "r²SCAN+rVV10": -1.63, "HSE06-D3(BJ)": -1.86, "rev-vdW-DF2": -1.31, "RPBE": -0.27}, {"member": "(110), at two bonded surface atoms (bare Al and bare As)", "note": "In RPBE another of its products lies lower. In its lowest product a fragment is also bonded to a further atom of the surface, and other members may have missed such a form.", "r²SCAN+rVV10": -1.98, "HSE06-D3(BJ)": -2.16, "rev-vdW-DF2": -1.59, "RPBE": -0.51}], "agreement": {"margin": 0.03, "all methods but RPBE": {"on_each_member's_sign": {"agree": 2, "disagree": 0}, "on_each_pair's_order": {"agree": 1, "disagree": 0}}, "all methods": {"on_each_member's_sign": {"agree": 2, "disagree": 0}, "on_each_pair's_order": {"agree": 1, "disagree": 0}}, "HSE06-D3(BJ) against r²SCAN+rVV10": {"on_each_member's_sign": {"agree": 2, "disagree": 0}, "on_each_pair's_order": {"agree": 1, "disagree": 0}, "mean_difference": -0.205, "mean_absolute_difference_as_percent_of_the_mean_size": 11.4, "mean_absolute_difference_in_changes_between_members_as_percent_of_their_mean_size": 14.3}, "rev-vdW-DF2 against r²SCAN+rVV10": {"on_each_member's_sign": {"agree": 2, "disagree": 0}, "on_each_pair's_order": {"agree": 1, "disagree": 0}, "mean_difference": 0.355, "mean_absolute_difference_as_percent_of_the_mean_size": 19.7, "mean_absolute_difference_in_changes_between_members_as_percent_of_their_mean_size": 20.0}, "RPBE against r²SCAN+rVV10": {"on_each_member's_sign": {"agree": 2, "disagree": 0}, "on_each_pair's_order": {"agree": 1, "disagree": 0}, "mean_difference": 1.42, "mean_absolute_difference_as_percent_of_the_mean_size": 78.4, "mean_absolute_difference_in_changes_between_members_as_percent_of_their_mean_size": 31.4}}}]}